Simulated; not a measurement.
{"formula": "NaFeW2O8", "space_group": "P2/c", "property": "orbital make-up of the electronic states", "method": {"name": "r²SCAN+U (U = 2.5 eV on Fe and 3 eV on W), with Löwdin's projections of the states", "program": "our DFT code", "known_error": "In our tests on eleven compounds of Cr to Ni, VASP's U, which acts on other orbitals than our DFT code's, gave the d states 1 to 9 points more of the valence edge, in one made the lowest empty state another band's, and moved the d states' centre up by up to 0.4 eV and the anion's p down by up to 0.6 in the five where those were compared, while another choice of orbitals often changes a share by 10 to 60% of itself."}, "notes": ["Our DFT code projects the states on free atoms' orbitals, made orthogonal by Löwdin's method, and our own script averages over energy, so counts and shares are approximate.", "A shell's centre is the mean energy of the middle 80% of its filled states, over all its element's atoms, and its marks are the means around their 10% and 90% points. Its count includes its share of the bonds, so a formally empty shell has one too.", "What a shell has below the lowest energy that is counted, as in the 2s bands of N, O and F, is left out, so its count can be short.", "Energies are from the valence-band top, and states are counted down to −12 eV. A shell may have gaps between its marks, so its centre is a mean and needn't be a level. Weight in a distant band can pull a mark far out, and the centre too.", "The U lowers the filled states of the shell that it acts on and raises the empty ones, so these figures depend on its size.", "The shares of the highest filled and the lowest empty state are means over any states that are degenerate with them. Those within 0.3 eV can differ, since a flatter band nearby can outweigh that state.", "The rest of the states lies in shells that aren't named, such as most elements' outer s, or in no orbital, as between the atoms. Most metals' empty p shells aren't projected on, so their neighbours' counts and shares take in part of that weight.", "These states are calculated without spin–orbit coupling, which would split W 5d.", "The remaining notes are on the crystal's structure and ground state.", "In our tests on oxides, the gap in r²SCAN with a U missed measured ones by 0.5 eV on average, and was about as often too wide as too narrow.", "r²SCAN+U can choose the wrong magnetic order, or give one to a crystal that really has none."], "values": {"filled_shells": {"Fe 3d": {"electrons_per_atom": 5.6, "centre_eV": -5.62, "lower_mark_eV": -6.8, "upper_mark_eV": -1.7}, "W 5d": {"electrons_per_atom": 3.0, "centre_eV": -4.03, "lower_mark_eV": -5.6, "upper_mark_eV": -2.0}, "O 2p": {"electrons_per_atom": 4.9, "centre_eV": -2.48, "lower_mark_eV": -5.1, "upper_mark_eV": -0.6}}, "shares_within_0.3_eV_of_the_valence_band_top_percent": {"O 2p": 87, "Fe 3d": 9, "W 5d": 1, "the rest": 2}, "shares_within_0.3_eV_of_the_conduction_band_bottom_percent": {"Fe 3d": 85, "O 2p": 8, "W 5d": 6, "the rest": 1}, "shares_of_the_highest_filled_state_percent": {"O 2p": 86, "Fe 3d": 11, "W 5d": 1, "the rest": 2}, "shares_of_the_lowest_empty_state_percent": {"Fe 3d": 84, "W 5d": 8, "O 2p": 7, "the rest": 1}}, "structure": {"cell": {"a": 9.878, "b": 5.762, "c": 4.961, "beta": 90.47}, "sites": [["Na", "2e", 0, 0.1913, 0.25], ["Fe", "2f", 0.5, 0.1686, 0.25], ["W", "4g", 0.262, 0.3165, 0.7415], ["O", "4g", 0.145, 0.1206, 0.6184], ["O", "4g", 0.17, 0.4113, 0.0496], ["O", "4g", 0.3744, 0.3763, 0.4274], ["O", "4g", 0.3902, 0.1247, 0.908]], "relaxed_in": "r²SCAN+U (U = 2.5 eV on Fe and 3 eV on W)", "starting_structure": "a calculated one from the Materials Project"}, "ground_state": {"method": "r²SCAN+U", "program": "our DFT code", "energy_above_hull_meV_per_atom": 0, "magnetic_order": "antiferromagnetic"}, "run_times": {"this_property": ["Our DFT code, r²SCAN+U single point with density of states (48 atoms, 48 k-points, 384-point k-mesh for the density of states, spin-polarised): 4.8 min on 16 vCPUs (AMD EPYC)."]}}